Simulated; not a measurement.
{"formula": "RbCdBr3", "space_group": "Pnma", "property": "relaxed structure and formation energy", "method": {"name": "r²SCAN+rVV10", "program": "dft", "known_error": "On compounds with a large volume per atom in our tests, it missed measured formation enthalpies by 0.06 eV per atom and volumes by 1.7% on average. Its competing phases and elements may have used any of our builds. Put on one zero, their energies agreed within 0.13 meV per atom in nine of ten, but about one magnetic run in fifty ended in another state."}, "notes": ["A learned potential took the relaxation's first steps, and DFT finished it. No distortion of lower symmetry was looked for, except any that an order of spins or orbitals brings, so the crystal may be unstable against one.", "The hull is built from a list of measured and predicted phases of these elements, in the same method. Most of those were relaxed by a learned potential and then loosely by DFT, which in a few left the potential's cell as it was.", "A label such as Br1 counts that element's sites, in the structure's order.", "The formation energy is relative to bcc Rb, hcp Cd and solid Br₂.", "The gap of a halide in r²SCAN+rVV10 is typically 25 to 35% too narrow, by our tests."], "caution": "Some of these results are doubtful; see the notes after them.", "values": {"formation_energy_eV_per_atom": -1.463, "energy_above_hull_meV_per_atom": 0, "cohesive_energy_eV_per_atom": 2.78, "band_gap_eV": 3.47, "gap_is_direct": false, "least_direct_gap_eV": 3.54, "density_g_per_cm3": 4.73, "volume_Å3_per_atom": 30.74, "magnetic_order": "none", "dimensions_of_bonding": 3, "is_polar": false, "nearest_neighbours_Å": {"Cd–Br": 2.66, "Rb–Br": 3.43}, "neighbours": {"Rb": "9 Br at 3.43 to 3.92 Å", "Cd": "6 Br (1 at 2.66, 3 at 2.80 and 2 at 2.86 Å) [CdBr₆ octahedron, angles 84 to 97°]", "Br1": "1 Cd at 2.66 Å and 4 Rb (2 at 3.43 and 2 at 3.45 Å)", "Br2": "2 Cd at 2.80 Å (97° apart) and 3 Rb (2 at 3.48 and 1 at 3.57 Å)", "Br3": "3 Cd (1 at 2.80 and 2 at 2.86 Å) and 2 Rb at 3.61 and 3.92 Å"}, "lowest_mixture_of_other_formulas": [{"formula": "Rb4CdBr6", "space_group": "R-3c", "share_of_atoms": 0.55, "formation_energy_eV_per_atom": -1.758, "structure_is_from": "the Materials Project"}, {"formula": "CdBr2", "space_group": "P6_3mc", "share_of_atoms": 0.45, "formation_energy_eV_per_atom": -1.048, "structure_is_from": "the Materials Project"}], "energy_above_that_mixture_meV_per_atom": -24}, "measured": ["The measured enthalpy of formation is −1.507 eV per atom, by solution calorimetry, taken here to be of the form with space group Pnma (Qiao et al., The Journal of Chemical Thermodynamics, 2020). Measured enthalpies take bromine as liquid, and the calculation as solid.", "A measured enthalpy of formation is usually for about 298 K, and from the elements in their standard states. It includes zero-point motion and the heat that the compound and its elements take up from 0 K, which a calculated formation energy leaves out.", "Measured: density 4.68 g/cm³ (NH4CdCl3 type).", "Measured: formation enthalpy -727 kJ/mol, or -1.507 eV per atom (by solution calorimetry).", "Measured: formation enthalpy -727 kJ/mol (by solution calorimetry)."], "structure": {"cell": {"a": 9.397, "b": 4.197, "c": 15.585}, "sites": [["Rb", "4c", 0.0719, 0.25, 0.1733], ["Cd", "4c", 0.3358, 0.25, 0.9433], ["Br", "4c", 0.2133, 0.25, 0.7893], ["Br", "4c", 0.3324, 0.25, 0.5047], ["Br", "4c", 0.4722, 0.25, 0.1031]], "relaxed_in": "r²SCAN+rVV10", "before_relaxation": {"source": "a calculated one from the Materials Project", "space_group": "Pnma", "cell": {"a": 9.551, "b": 4.247, "c": 15.793}, "sites": [["Rb", "4c", 0.069, 0.25, 0.1738], ["Cd", "4c", 0.3352, 0.25, 0.9446], ["Br", "4c", 0.2176, 0.25, 0.7911], ["Br", "4c", 0.331, 0.25, 0.5046], ["Br", "4c", 0.4736, 0.25, 0.101]]}}, "notes_on_the_results": {"notes": ["Through its 6 Br, Cd shares edges with 4 Cd. That count leaves out Rb.", "Learned potentials relaxed some other structures of this formula and put them higher, and DFT didn't calculate them, so one may still be lower. The nearest is in space group P6_3/mmc, and is estimated to lie about 35 meV per atom higher.", "The relaxed crystal is itself among the listed phases, one from the Materials Project, and the Materials Project or the COD lists a sample in its space group.", "No moments survive from a start with parallel spins.", "The band gap is indirect, from a point near k = (0, 0.17, 0.5) to Γ. The least direct gap lies at Γ. Here k is in the reciprocal axes of the conventional cell."]}, "run_times": {"relaxation_and_ground_state": ["r²SCAN+rVV10 single point (20 atoms, 16 k-points, spin-polarised): 32 s on 4 vCPUs (AMD EPYC).", "r²SCAN+rVV10 single point (20 atoms, 72 k-points): 14 s on 16 vCPUs (AMD EPYC).", "r²SCAN+rVV10 relaxation (20 atoms, 16 k-points, 5 steps): 17 s on 16 vCPUs (AMD EPYC).", "r²SCAN+rVV10 single point with band energies, 2 runs (20 atoms, 16 k-points): 12 s (bands at 16 k-points) and 15 s (bands at 46 k-points) on 16 vCPUs (AMD EPYC).", "Together these used 18 vCPU-minutes."]}}